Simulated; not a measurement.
{"property": "capture of carriers at a defect's level", "host": "α-Al₂O₃", "formula": "Al2O3", "space_group": "R-3c", "defect": "Ca on a site of Al next to Mg on a site of Al", "symbol": "Ca_Al–Mg_Al", "level": "(0/-1)", "series": ["Capture at the levels of Ca_Al–Mg_Al in α-Al₂O₃", "Capture at the (0/-1) level of Ca_Al in α-Al₂O₃, alone and with a neighbouring defect", "Capture at the (0/-1) level of Mg_Al in α-Al₂O₃, alone and with a neighbouring defect"], "method": "Every value is calculated by DFT, and not measured, in our plane-wave PAW DFT code. Each is under its method's name: the screened hybrid HSE06; DD-r²SCAN, which is r²SCAN with a share of 1/ε∞ = 0.322 of unscreened exact exchange; the middle-range hybrid HISS; or plain r²SCAN, whose gap is too narrow. The cell has 190 sites, on r²SCAN's lattice, with one mean-value k-point and smooth cutoffs centred on 510 eV (HSE06 and HISS) and 540 eV (DD-r²SCAN and r²SCAN). Each charge's start came from a search of many sites, shapes and spins in r²SCAN and HSE06, on an earlier build. HSE06 relaxed those starts. To find two states that a downhill path joins, one charge's structure is then given the other charge and relaxed. Each method relaxed both states at those spins, and followed each along the line through the minima, with closed shells kept unpolarised. Lower electronic states were searched for at both minima's structures, and not at the other points. The points take a looser SCF tolerance than the default, which moved a test's energy by under 0.2 meV. Where the carrier leaves its orbital on the defect, the difference of the two curves is extended as a straight line. Levels have Kumagai and Oba's correction (Phys. Rev. B 89, 195205), and count from that method's own band edges. The ions beyond the cell are added, as a second vibration that a point charge displaces, to the relaxation energies, Huang–Rhys factors, light, barriers and cross-sections. Cross-sections follow Alkauskas, Yan and Van de Walle (Phys. Rev. B 90, 075202), on each method's anharmonic curves. All take HSE06's electron–phonon coupling with the bands within 26 meV of the edge, uncorrected for the cell's charge, and a point charge's Sommerfeld factor at HSE06's harmonic mean mass. That analysis is by our own code. There is no spin–orbit coupling, dispersion term, vibrational entropy or narrowing of the gap by vibrations.", "lab_check": {"result": "This kind missed most of the marks that were set before it was compared with measurements. Only its levels passed. The figures are HSE06's, mostly for Si, Ge and GaN, and no gate oxide or silicon nitride was checked.", "levels": "Passed in HSE06 and DD-r²SCAN, and missed in the other two. 55 of 57 were found, and missed by 0.13 eV on average (10% of the gap), and by up to 0.67. DD-r²SCAN's missed by 0.13, HISS's by 0.18 and r²SCAN's by 0.28. Differences within a host missed by 0.14 eV, which is 90% of their mean size, though those over 0.2 eV had the right sign in 93% of pairs. The only three in oxides (Ga₂O₃ and ZnO) were all about 0.4 eV too shallow (34 to 71% of their depth). HSE06's gaps of GaN and AlN are 8% too narrow, and the other hybrids' 5 to 16% too wide. Oxides' gaps may be further off.", "relaxation_energies": "Missed. 20 were too large by 0.17 eV on average (53% of the measured mean), as an offset and not a factor, and the other hybrids' were larger still. In GaN about 0.07 eV of that comes from how the measured ones are defined. Changes within a host were good to 28%, and those over 0.1 eV had the right sign in 96% of pairs. Ten phonon energies were 37% too low, largely as they leave out the ions beyond the cell.", "light": "Missed. All 16 energies were too low, by 0.45 eV on average (17%; DD-r²SCAN's missed by 12% and HISS's by 11%) and by up to 1.3 in ZnO, though changes over 0.2 eV within a host all had the right sign. Ten widths in GaN were within 11% on average, but their order was unreliable.", "cross_sections": "Missed badly. 30 of 44 got a value. The 16 that release under three times their relaxation energy were off by a median factor of 10, and by up to 10⁵. The other 14 were off by a median factor of about 6,000, and by up to 10¹⁰ or more, nearly all too low, as were all 7 at attractive centres.", "barriers": "Missed. The cross-sections' own had a value for only 11, which missed by 0.02 eV on average, or as much as their size. Of the 16 classical barriers on the curves, 8 were under 0.1 eV, and the rest were 0.12 to 2.3 eV. So a high barrier or a small cross-section here doesn't show that the real capture is slow."}, "known_error": "A random sample, of 69 levels of 25 defects, was repeated in HSE06 in a cell about twice as large, at one k-point. In gaps over 2 eV the levels moved by 0.3% of the gap on average, the relaxation energies by 1.5% of their mean and the barriers by 5% of theirs. In narrower gaps those were 1.3%, 7% and 27%, the last mostly in a few cases. Cross-sections typically moved under twofold, but at worst by over 10⁵ (in Ge). By the later, fuller set of those repeats, about one in nine distances between the minima, and one in seven Huang–Rhys factors, moved by 10% or more. Searching 26 crossings in all coordinates changed their barriers by about 20% of their mean, and lowered 5 by over 0.1 eV. In a small cell, VASP's HSE06 repeated 172 sums of the two relaxation energies to 0.3% of their mean in the wider gaps, and to 0.5% in the narrower. In one more it ended in another electronic state, and was 55% higher. A barrier that rests on an extended curve is rough. Searching 61 defects again, with three times the random moves, found a lower state at 7 of their 183 stable charges (4%).", "definitions": "Q is the mass-weighted distance along the straight line from the higher charge's minimum (x = 0) to the lower's (x = 1). A charge's relaxation energy is its energy at the other's structure above its own minimum. Its phonon energy is from the cell's curvature along Q about that minimum, and its Huang–Rhys factor counts the phonons in its relaxation. A barrier on the curves is the least classical energy at which the two states meet, with the carrier at its band's edge. Tunnelling or a crossing off the line can make a real activation energy far lower, and a repulsive centre's field adds to it. Marcus's is (released − λ)²/4λ, for the mean relaxation energy λ, where the two are within twofold. A capture is inverted if it releases more than the final charge's relaxation energy. Light's energies are vertical ones, between the level and that band's edge. They're given where they lie in the gap and both charges keep the carrier on the defect, and don't show that it glows. A width is at half height, for a Gaussian. It takes one vibration along the line for all those in the cell, and so is narrower than they would give wherever soft and stiff ones both take part. A cross-section is for direct capture by many phonons alone, into one final structure, and is the coefficient over √(3kT/m), with the density-of-states mass. It leaves out capture through excited or hydrogen-like states, other vibrations, Auger capture and light, so a real one can be far larger. The carrier is taken to be in its band, though many oxides trap holes by themselves. A host's atom between the sites, with an empty site beside it, has sometimes just swung aside by about 1 Å, with its bonds whole. A small v is a vacancy.", "notes_with_values_in_HSE06_unless_they_name_another_method": ["Some of these results are doubtful; see the notes after them."], "band_gap_eV": {"HSE06": 8.11, "DD-r²SCAN": 10.15, "HISS": 9.45, "r²SCAN": 7.15}, "level_above_valence_band_eV": {"HSE06": 1.27, "DD-r²SCAN": 2.21, "HISS": 1.95, "r²SCAN": 0.15}, "distance_between_the_minima_u½Å": {"HSE06": 2.97, "DD-r²SCAN": 3.0, "HISS": 3.01, "r²SCAN": 3.06}, "longest_move_of_an_atom_Å": {"HSE06": 0.49, "DD-r²SCAN": 0.48, "HISS": 0.49, "r²SCAN": 0.49}, "part_of_each_relaxation_energy_from_ions_beyond_the_cell_eV": 0.39, "states": [{"charge": 0, "net_spin_μB": 0, "structure_in_HSE06": "One Ca lies 0.40 Å from a 6-fold site of Al, with 6 O at 2.08 to 2.42 Å. One Mg lies on a 6-fold site of Al, with 6 O at 1.88 to 2.20 Å. Those two atoms are 3.35 Å apart. Of the host's other atoms, these have drawn together: O–O from 2.53 to 1.47 Å. Of the host's other atoms, these have drawn apart: Al–O from 1.86 to 2.54 Å.", "relaxation_energy_eV": {"HSE06": 1.97, "DD-r²SCAN": 2.72, "HISS": 2.85, "r²SCAN": 0.63}, "phonon_energy_meV": {"HSE06": 83, "DD-r²SCAN": 85, "HISS": 88, "r²SCAN": 73}, "Huang_Rhys_factor": {"HSE06": 23.0, "DD-r²SCAN": 31.0, "HISS": 31.0, "r²SCAN": 6.9}}, {"charge": -1, "net_spin_μB": 1, "structure_in_HSE06": "One Ca lies 0.32 Å from a 6-fold site of Al, with 6 O at 2.08 to 2.33 Å. One Mg lies on a 6-fold site of Al, with 6 O at 1.90 to 2.22 Å. Those two atoms are 3.36 Å apart.", "relaxation_energy_eV": {"HSE06": 4.95, "DD-r²SCAN": 5.23, "HISS": 5.39, "r²SCAN": 4.59}, "phonon_energy_meV": {"HSE06": 56, "DD-r²SCAN": 57, "HISS": 58, "r²SCAN": 50}, "Huang_Rhys_factor": {"HSE06": 85.0, "DD-r²SCAN": 88.0, "HISS": 90.0, "r²SCAN": 88.0}}], "electron_capture": {"reaction": "Ca_Al–Mg_Al(0) + e⁻ → Ca_Al–Mg_Al(-1)", "centre": "neutral", "energy_released_eV": {"HSE06": 6.84, "DD-r²SCAN": 7.94, "HISS": 7.5, "r²SCAN": 7.0}, "barrier_rests_on_an_extended_curve_in": "HSE06, DD-r²SCAN and HISS", "barrier_on_the_curves_eV": {"HSE06": "0.2 to 0.3, by where the extension begins"}, "Marcus's_barrier_eV": {"DD-r²SCAN": 0.99, "HISS": 0.69}, "emitted_light_eV": {"HSE06": 1.89, "DD-r²SCAN": 2.71, "HISS": 2.11, "r²SCAN": 2.41}, "its_width_at_0_K_eV": {"HSE06": 1.5, "DD-r²SCAN": 1.57, "HISS": 1.57, "r²SCAN": 1.51}, "doubts_on_the_cross_section": "In HISS and r²SCAN the curves cross close to the minimum at which the coupling was taken, where a coupling that is linear in the move vanishes, so the cross-section may be off tenfold or more, mostly by being too small.", "direct_multiphonon_cross_section_at_300_K_cm²": {"DD-r²SCAN": 8e-18, "HISS": 7.3e-17, "r²SCAN": 1.9e-17}, "its_range_among_the_hybrids_in_decades": 1.0, "in_HSE06": {"coupling_eV_per_u½Å": 0.27, "coupling_taken_at": "Ca_Al–Mg_Al(0)", "Sommerfeld_factor_at_300_K": 1.0}}, "hole_capture": {"reaction": "Ca_Al–Mg_Al(-1) + h⁺ → Ca_Al–Mg_Al(0)", "centre": "attractive", "energy_released_eV": {"HSE06": 1.27, "DD-r²SCAN": 2.21, "HISS": 1.95, "r²SCAN": 0.15}, "barrier_rests_on_an_extended_curve_in": "r²SCAN", "barrier_on_the_curves_eV": {"DD-r²SCAN": 0.09, "r²SCAN": "0.2 to 0.4, by where the extension begins"}, "Marcus's_barrier_eV": {"DD-r²SCAN": 0.2, "HISS": 0.29}, "absorbed_light_that_frees_the_carrier_eV": {"HSE06": 6.22, "DD-r²SCAN": 7.44, "HISS": 7.33, "r²SCAN": 4.74}, "doubts_on_the_cross_section": "The coupling along the line is very weak, as it is where symmetry forbids it, so other vibrations, or a band just past the edge, may carry the capture. An attractive centre often captures much faster through its hydrogen-like states.", "direct_multiphonon_cross_section_at_300_K_cm²": {"HSE06": 1.1e-20, "DD-r²SCAN": 1.9e-18, "HISS": 1.4e-20}, "its_range_among_the_hybrids_in_decades": 2.2, "in_HSE06": {"coupling_eV_per_u½Å": 0.0002, "coupling_taken_at": "Ca_Al–Mg_Al(0)", "Sommerfeld_factor_at_300_K": 15.0, "coefficient_at_300_K_cm³_per_s": 8.8e-14, "cross_section_cm²": {"150 K": 1.3e-21, "450 K": 4.9e-20}, "its_activation_energy_near_300_K_eV": 0.1}}, "agreement_between_methods": {"the_level_lies": {"in the gap's lower half": "HSE06, DD-r²SCAN, HISS and r²SCAN"}, "the_lower_barrier_on_the_curves_is": {"the hole's": "DD-r²SCAN", "neither, within 0.05 eV or both too high": "HISS"}, "the_electron's_capture_is": {"inverted": "HSE06, DD-r²SCAN, HISS and r²SCAN"}, "the_hole's_capture_is": {"not inverted": "HSE06, DD-r²SCAN, HISS and r²SCAN"}, "range_of_λ_among_the_hybrids_as_percent_of_its_mean": 17}, "atoms_in_HSE06": {"orbital_that_takes_the_carrier": "By Löwdin's projections at x = 0.4 and one k-point, which can make like atoms differ, it has 43% on O4 (mostly p) and 43% on O7 (mostly p), and 1% on the half of the atoms that is furthest from the defect.", "bonds_and_near_distances_that_change_most_Å_from_0_to_-1": ["O4–O7 1.467 → 2.159", "Al1–O7 2.539 → 1.939", "Al2–O4 1.971 → 1.846", "Al1–O12 1.816 → 1.940", "O11–Ca1 2.969 → 3.078", "O4–Ca1 2.232 → 2.123"], "columns": "atom | place at x = 0, in Å from the defect's middle | move to x = 1, in Å | moments at x = 0 and 1, in μB | Bader charges likewise", "nearest_atoms": ["Ca1 | -0.07 -1.31 -1.04 | 0.04 -0.08 -0.06 | 0.00 0.03 | 1.56 1.54", "Mg1 | 0.07 1.31 1.04 | -0.04 -0.02 -0.12 | 0.00 0.01 | 1.75 1.74", "O1 | 0.79 2.93 1.65 | -0.01 -0.04 -0.01 | 0.00 0.00 | -1.72 -1.72", "O2 | 0.99 -0.25 1.58 | 0.01 0.02 0.01 | 0.00 0.00 | -1.72 -1.72", "O3 | -1.79 1.16 1.69 | 0.01 0.00 0.00 | 0.00 0.00 | -1.71 -1.72", "O4 | -0.98 0.67 -0.58 | 0.02 -0.23 0.01 | 0.00 0.46 | -0.91 -1.27", "O5 | 1.93 -1.62 -0.53 | 0.03 0.00 0.01 | 0.00 0.00 | -1.67 -1.68", "O6 | -1.06 -3.07 -0.53 | -0.01 -0.02 0.01 | 0.00 0.00 | -1.67 -1.68", "O7 | -0.94 2.14 -0.62 | 0.17 0.46 -0.05 | 0.00 0.40 | -0.89 -1.37", "O8 | 1.46 1.24 -0.65 | 0.03 0.01 0.02 | 0.00 0.00 | -1.71 -1.72", "O9 | -1.53 -1.48 -2.80 | -0.01 -0.02 -0.01 | 0.00 0.00 | -1.69 -1.69", "O10 | 0.75 -0.14 -2.85 | -0.02 0.03 0.01 | 0.00 0.00 | -1.69 -1.69", "Al1 | 0.11 4.20 0.44 | -0.08 -0.15 -0.11 | 0.00 0.01 | 2.58 2.59", "O11 | -1.61 -1.32 1.49 | -0.01 -0.02 0.04 | 0.00 0.01 | -1.72 -1.72", "Al2 | -2.55 -0.02 0.39 | 0.06 -0.01 -0.04 | 0.00 0.01 | 2.58 2.59", "O12 | 0.78 5.38 1.64 | -0.05 -0.05 -0.04 | 0.00 0.00 | -1.73 -1.73"]}, "curves_in_HSE06": {"columns": "x | Q in u½Å | the cell's energy in eV above its own minimum, of Ca_Al–Mg_Al(0) | of Ca_Al–Mg_Al(-1). Brackets mark a point that the curve leaves out, as one charge's electrons are changing their state there or before it, and a dash one that wasn't obtained.", "points": ["-0.46 | -1.37 | 2.662 | –", "-0.36 | -1.08 | 1.450 | –", "-0.26 | -0.77 | 0.633 | (7.484)", "-0.17 | -0.51 | 0.246 | (6.545)", "0.00 | 0.00 | 0.000 | 4.553", "0.20 | 0.59 | 0.219 | 2.614", "0.40 | 1.19 | 0.684 | 1.324", "0.60 | 1.78 | 1.149 | 0.543", "0.80 | 2.38 | 1.437 | 0.129", "1.00 | 2.97 | 1.571 | 0.000", "1.21 | 3.59 | (1.692) | 0.139", "1.42 | 4.23 | (2.013) | 0.631", "1.62 | 4.80 | (2.657) | 1.448", "1.79 | 5.33 | – | 2.645"]}, "host_crystal": {"primitive_cell_Å": ["-4.7596 0.0000 0.0000", "2.3798 -4.1219 0.0000", "-2.3798 1.3740 4.3321"], "supercell_matrix": [[-2, -3, -1], [0, 2, -1], [3, 0, -1]], "nearest_image_Å": 12.7, "means_over_directions_in_r²SCAN": {"optical_permittivity": 3.1, "static_permittivity": 10.1, "mean_longitudinal_optical_phonon_meV": 108}, "masses_of_one_band_and_valley_in_HSE06": {"electron": {"density_of_states": 0.38, "harmonic_mean": 0.38}, "hole": {"density_of_states": 2.1, "harmonic_mean": 0.9}}}, "notes_on_the_results": {"notes_with_values_in_HSE06_unless_they_name_another_method": ["In r²SCAN the search's lowest Ca_Al–Mg_Al(0) had a net spin of 2 μB, but that method's values here are at HSE06's spin.", "At the other charge's structure Ca_Al–Mg_Al(0) has a lower electronic state than the one whose values are given: by 0.65 eV in HSE06 (net spin 0 μB), 0.98 eV in DD-r²SCAN (net spin 0 μB), 0.87 eV in HISS (net spin 2 μB) and 0.35 eV in r²SCAN (net spin 2 μB).", "In r²SCAN the relaxation energy of Ca_Al–Mg_Al(0) is from a calculated point that the curves leave out, where the carrier has partly spread. The extended curve passes above it, at 0.73 eV, since the spreading lowers that point and the extension can overshoot.", "In r²SCAN a curve has a hump between the minima, so the straight line is a poor path, and its barriers, phonon energies and cross-sections may be far off."]}, "run_times": ["HSE06 relaxation and search for lower electronic states in our DFT code, 3 runs (190 atoms): 22 to 30 s each on one H100.", "HSE06 in our DFT code: both charges' relaxations, the points of both curves, and the searches for lower electronic states (190 atoms): 251 s on one H100.", "HSE06 relaxation of the perfect supercell, and band edges in the primitive cell, in our DFT code (190 atoms): 22 s on one H200.", "HSE06 electron–phonon couplings with the band edges in our DFT code (190 atoms): 52 s on one H100.", "DD-r²SCAN in our DFT code: both charges' relaxations, the points of both curves, and the searches for lower electronic states (190 atoms): 247 s on one H100.", "DD-r²SCAN relaxation of the perfect supercell, and band edges in the primitive cell, in our DFT code (190 atoms): 14 s on one H200.", "HISS in our DFT code: both charges' relaxations, the points of both curves, and the searches for lower electronic states (190 atoms): 324 s on one H100.", "HISS relaxation of the perfect supercell, and band edges in the primitive cell, in our DFT code (190 atoms): 28 s on one H200.", "r²SCAN in our DFT code: both charges' relaxations, the points of both curves, and the searches for lower electronic states (190 atoms): 1,048 s on 32 vCPUs (AMD EPYC 9755).", "r²SCAN relaxation of the perfect supercell, and band edges in the primitive cell, in our DFT code (190 atoms): 12 s on 32 vCPUs (AMD EPYC)."]}